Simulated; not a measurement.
{"formula": "V2Co3Pt", "space_group": "Cmmm", "property": "magnetic ground state among collinear orders", "method": {"name": "r²SCAN", "program": "dft", "known_error": "On metals of V to Ni other than oxides and halides in our tests, it told rightly whether a magnet has a net moment or is an antiferromagnet in 82 of 96, made strong magnets' net moments 14% too large on average, and gave moments to 13 of 22 that have no magnetic order. Its competing phases and elements may have used any of our builds. Put on one zero, their energies agreed within 0.13 meV per atom in nine of ten, but about one magnetic run in fifty ended in another state."}, "notes": ["The moments are spins alone, and a site's is that within a sphere whose radius is about 0.4 of its atom's shortest bond.", "A label such as Co1 counts that element's sites, in the structure's order.", "The values with spin–orbit coupling rest on a further run, with no atom moved and the spins started along c. All the others leave it out.", "r²SCAN puts the magnetic metals Cr, Fe and Co too low in energy beside many of their compounds, so one that has been made can seem unstable, most of all where that element is among its competing phases.", "Plain r²SCAN's moments in the antiferromagnetic metals that we tested were about right where the measured ones are large, but 1 to 2 μB too high where those are about 2 μB or less. Plain r²SCAN also gives moments, small or large, to many metals that have no magnetic order."], "caution": "Some of these results are doubtful; see the notes after them.", "structure": {"cell": {"a": 3.807, "b": 11.22, "c": 3.427}, "sites": [["V", "4i", 0, 0.3356, 0], ["Co", "2c", 0.5, 0, 0.5], ["Co", "4j", 0, 0.1715, 0.5], ["Pt", "2a", 0, 0, 0]], "relaxed_in": "r²SCAN", "starting_structure": "a calculated one from the Alexandria database"}, "values": {"magnetic_order": "antiferromagnetic", "kind_of_order_is_decided_in_this_method": true, "net_moment_μB_per_formula_unit": 0.0, "site_moments_μB": {"Co1": [1.54, -1.54], "Co2": [1.5, -1.5]}, "with_spin_orbit": {"sizes_of_spin_moments_μB": {"Co": 1.51}}, "without_it_on_the_same_k_points": {"sizes_of_spin_moments_μB": {"Co": 1.52}}, "list_of_orders": [{"order": "the ground state's order (spins opposed in all of the Co2–Co2 pairs at 2.59 Å, none of the Co1–Co2 pairs at 2.71 Å and all of the Co1–Co1 pairs at 3.43 Å)", "energy_meV_per_magnetic_atom": -65}, {"order": "spins opposed in all of the Co2–Co2 pairs at 2.59 Å, none of the Co1–Co2 pairs at 2.71 Å and none of the Co1–Co1 pairs at 3.43 Å", "energy_meV_per_magnetic_atom": -28}, {"order": "spins opposed in none of the Co2–Co2 pairs at 2.59 Å, all of the Co1–Co2 pairs at 2.71 Å and all of the Co1–Co1 pairs at 3.43 Å", "energy_meV_per_magnetic_atom": -10.4}, {"order": "parallel spins on Co1 and Co2 with V opposed (1.0 to 1.2 μB on Co)", "energy_meV_per_magnetic_atom": 0}]}, "ground_state": {"method": "r²SCAN", "program": "dft", "energy_above_hull_meV_per_atom": 126}, "notes_on_the_results": {"notes": ["By their coarse meshes of k-points, the list's energies can be several meV off.", "Spins are opposed in all of the Co2–Co2 pairs at 2.59 Å and in none of the Co1–Co2 pairs at 2.71 Å.", "This is the lowest state found from 21 collinear starts. The list's distances and energies, per Co, are from rougher runs with fewer k-points, on one structure close to the final one. With the two compared states relaxed and with the full k-points, this state lies 46 meV per Co below parallel spins. The list leaves out further states, from −10.0 up."]}}